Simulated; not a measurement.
{"formula": "Au4BrCl3", "space_group": "Cmm2", "property": "band gap", "method": {"name": "HSE06, without phonons or spin–orbit coupling, but for the values that name the coupling", "program": "dft", "known_error": "In our tests on 150 semiconductors to which it gave 1 to 4 eV, HSE06 missed the measured gap by 0.3 eV on average, and was up to about 1 eV too narrow in ionic ones."}, "notes": ["The change that spin–orbit coupling makes to the gap is from HSE06 made self-consistent with it."], "structure": {"cell": {"a": 5.967, "b": 5.934, "c": 11.3}, "sites": [["Au", "4d", 0.2504, 0, 0], ["Au", "4e", 0, 0.2505, 0.5149], ["Br", "2a", 0, 0, 0.3419], ["Cl", "2a", 0, 0, 0.8414], ["Cl", "2b", 0, 0.5, 0.1594], ["Cl", "2b", 0, 0.5, 0.6765]], "relaxed_in": "r²SCAN+rVV10", "starting_structure": "a calculated one from the Open Quantum Materials Database"}, "values": {"band_gap_eV": 2.76, "gap_type": "direct", "valence_top_at": "Γ", "conduction_bottom_at": "Γ", "least_direct_gap_eV": 2.76, "band_gap_with_spin_orbit_eV": 2.71, "least_direct_gap_with_spin_orbit_eV": 2.71}, "ground_state": {"method": "r²SCAN+rVV10", "program": "dft", "energy_above_hull_meV_per_atom": 17, "band_gap_eV": 1.97, "band_gap_with_spin_orbit_eV": 1.91, "magnetic_order": "none"}, "run_times": {"this_property": ["HSE06 single point with band energies, 2 runs (8 atoms): 10 s (16 k-points, bands at 2 k-points) and 24 s (50 k-points, bands at 6 k-points) on 16 vCPUs.", "HSE06+SOC single point with band energies (8 atoms, 16 k-points, bands at 2 k-points): 40 s on 16 vCPUs (AMD EPYC).", "Together these used 20 vCPU-minutes."]}}